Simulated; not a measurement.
{"formula": "Dy3CuGeSe7", "space_group": "P6_3", "property": "point defect", "of": {"defect": "Ni on Cu's site"}, "method": {"name": "r²SCAN supercell at one k-point, searched from several starting structures in PBEsol, corrected for its size, and set against HSE06's band edges", "program": "VASP 6.6.1, with our DFT code for the band edges and the permittivity, and pydefect 0.10.1 for the correction", "known_error": "Twenty-nine levels of Ti to Cu, nearly all in tetrahedral semiconductors, were 0.2 eV from measured ones on average, but both in gaps of over 3.5 eV were 0.8 too high; formation energies were 0.5 eV off for Schottky and Frenkel pairs, nearly all in halides, and a like calculation of neutral oxygen vacancies was 0.8 eV off."}, "notes": ["Charges from +3 to −1 were calculated, in a supercell of 48 atoms whose images lie 10.2 Å apart. There, at one mean-value k-point, away from Γ, VASP relaxed 30 defect structures with PBEsol, and then, with r²SCAN, the best at each charge that the defect held. A relaxation stops, often at its first step in the second functional, once it is predicted to gain under 4 meV more in the first or 8 meV in the second, and that gain is counted. One that runs out of steps may have up to 50 meV left. The size correction (after Kumagai and Oba) uses a static permittivity of 16.3 to 16.6 by axis.", "Aligned by the mean electrostatic potential, HSE06's valence-band top lies 0.38 eV below r²SCAN's, and its conduction-band bottom 0.18 eV above r²SCAN's, whose gap is 1.48 eV with the supercell's settings. The 4f electrons of Dy are held in the core, so any band edge, level or trapping that they would bring is left out. Unless it is said below, a deep level stays put while those edges move, so its depth changes by that edge's shift.", "Where Ni has a partly filled d or f shell, its levels are less sure, since r²SCAN misplaces such a shell.", "Only the nearest neighbours are listed, so longer bonds may be left out.", "The remaining notes are on the crystal's structure and ground state.", "Dy is calculated as trivalent, with its 4f electrons held in the core, so their moment and levels are left out. Its PAW file is pslibrary's, regenerated with an added f projector that was set by agreement with VASP.", "r²SCAN puts Cu's and Ag's filled d levels too high, so such a compound's gap is typically 0.6 to 1.1 eV too narrow, and can close."], "values": {"host_band_gap_eV": 2.04, "stable_charges": [1, 0, -1], "transition_levels": [{"charges": "+1/0", "above_valence_band_eV": 0.97, "below_conduction_band_eV": 1.07}, {"charges": "0/-1", "above_valence_band_eV": 1.41, "below_conduction_band_eV": 0.62}], "formation_energy_with_fermi_level_at_valence_band_top_eV": {"+3": 0.23, "+2": 0.03, "+1": -0.03, "0": 0.93, "-1": 2.34}, "formation_energy_with_fermi_level_in_mid_gap_eV": 0.93, "growth_for_these_energies": {"favours_the_defect": "most", "chemical_potentials_from_elements_at_0_K_eV": {"Ni": -0.53, "Cu": -0.2}, "in_equilibrium_with": ["the phases into which the crystal would decompose, in its place", "elemental Ge", "solid GeSe₂ from the Materials Project", "solid Cu₅Ge₂Se₇ (structure by analogy)", "solid NiGe from the Materials Project"]}, "unpaired_electrons": {"+1": 2, "0": 1, "-1": 0}, "capture_of_a_carrier": {"charge_before": 1, "captures": "electron", "zero_phonon_line_eV": 1.07, "relaxation_energy_eV": 0.53, "mean_phonon_energy_meV": 11, "huang_rhys_factor": 47.1, "classical_barrier_to_nonradiative_capture_eV": 0.14, "emission_peak_if_radiative_eV": 0.54, "emission_width_at_300_K_eV": 0.39}}, "structure": {"cell": {"a": 10.234, "c": 6.168}, "sites": [["Dy", "6c", 0.1411, 0.3574, 0], ["Cu", "2a", 0, 0, 0.4271], ["Ge", "2b", "1/3", "2/3", 0.5832], ["Se", "2b", "1/3", "2/3", 0.2031], ["Se", "6c", 0.0931, 0.5719, 0.746], ["Se", "6c", 0.107, 0.262, 0.4485]], "relaxed_in": "r²SCAN", "starting_structure": "a measured one from the Crystallography Open Database"}, "ground_state": {"method": "r²SCAN", "program": "our DFT code", "energy_above_hull_meV_per_atom": 7, "magnetic_order_without_4f_moments": "none"}, "notes_on_the_results": {"notes": ["At a charge of +1, with two unpaired electrons and 77% of the atoms' spin on one Ni, it has 3 Se at 2.43 Å and 1 Cu at 2.51 Å, where Cu had 3 Se at 2.34 Å, and lies 1.0 Å off the site. At a charge of 0, with one unpaired electron and 84% of the atoms' spin on one Ni, it has 3 Se at 2.30 to 2.34 Å, where Cu had 3 Se at 2.34 Å. At a charge of −1, it has 3 Se at 2.30 Å and 1 Cu at 2.80 Å, where Cu had 3 Se at 2.34 Å.", "At a charge of +3 it or the atoms near it can rearrange, but the best such structure that was found misses being stable by 0.26 eV where it comes nearest: it has 6 Se at 2.43 to 2.66 Å and 1 Cu at 2.62 Å, where Cu had 3 Se at 2.34 Å, and lies 1.4 Å off the site, and one Cu atom has moved 1.0 Å away from the defect's site.", "These energies put the crystal 7 meV per atom above its competing phases of other formulas, which is within the functional's error, so it is taken as level with them, which narrows the chemical potentials' range or fixes them.", "At a charge of +1 the defect can capture an electron from the conduction-band bottom, which frees 1.07 eV. The atoms then move, by 8.9 amu^½ Å in mass-weighted distance, and give 0.53 eV to phonons, so the emission peaks at 0.54 eV. Of that relaxation, 0.10 eV is the correction for the cell's size, mostly for the ions' polarisation beyond it. The motion and its forces are only those within the cell. By the forces that set off that motion, the phonons' mean energy is 11 meV, and so the Huang–Rhys factor is 47. That makes the band 0.18 eV wide at half its height in the cold, and 0.39 eV at 300 K. The two states' parabolas cross 0.14 eV up, which is the classical barrier to capture without light. Any error in HSE06's gap passes into these energies. Stiff modes rule the phonons' mean energy, so the Huang–Rhys factor is a lower bound. This isn't the light of a transition within Ni's own d or f shells, which wasn't calculated. In our tests in GaN, this method's emission peaks were 0.15 to 0.9 eV too low.", "With the Fermi level less than 0.03 eV above the valence-band top its energy is below zero, so it would form until it had pushed the Fermi level back."]}, "run_times": {"this_property": ["Our DFT code, r²SCAN single point (24 atoms, 36 k-points): 47 s on 4 vCPUs (AMD EPYC).", "Our DFT code, HSE06 single point with band energies (24 atoms, 45 k-points, bands at 2 k-points): 5.0 min on 32 vCPUs (AMD EPYC).", "Our DFT code, r²SCAN single point with band energies (24 atoms, 45 k-points, bands at 4 k-points): 56 s on 4 vCPUs (AMD EPYC).", "Our DFT code, r²SCAN DFPT Γ-point phonons, permittivity and Born charges with their ground state (24 atoms, 45 k-points, 288-point k-mesh for the field's response in a reduced basis): 59 min on 16 vCPUs (AMD EPYC).", "pydefect, finite-size charge corrections, 30 runs: 2 to 3 s each on 4 vCPUs, summing to 71 s.", "Its runs, timed or not, include those on the perfect crystal, and any on an element, but not those behind its hull of competing phases."]}}